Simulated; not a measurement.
{"material": "Hf0.5Zr0.5O2 with Sc on 6.25% of the cation sites and compensating vacancies on 1.56% of the O sites, as a (111) film at +1% biaxial strain", "wanted": "its permittivity, stiffness and piezoelectric constants", "series": ["Hf0.5Zr0.5O2 with 2 X on cation sites and 1 anion vacancy, in a cell of 32 formula units, as a (111) film at +1% strain: the element X changes", "Hf0.5Zr0.5O2 with 2 Sc on cation sites and 1 anion vacancy, in a cell of 32 formula units, as a (111) film: the strain changes", "Fluorite oxides with 2 Sc on cation sites and 1 anion vacancy, in a cell of 32 formula units, as a (111) film at +1% strain: the host changes"], "method": "Plane-wave PAW DFT in our DFT code, at 0 K, in a neutral periodic cell of 32 formula units, Hf15Zr15Sc2O63, with a smooth cutoff centred at 570 eV (510 in HSE06). Structures were searched with the learned potential PET-MAD, and relaxed on the forces of r²SCAN+rVV10. The cations are in one fixed quasi-random arrangement. Vacancies and guest anions are on the lowest sites that a search of each stress-free phase found. The search for the tetragonal phase leans against forms in which Hf and Zr lose their eighth bond, so such a form can lie lower. The film is a bulk cell with no surfaces, whose plane is held at this strain from the same composition's stress-free polar phase (positive is tensile). It can stretch and shear out of that plane. The other phases are clamped to that plane, each in the lowest of the orientations that fit it best. One that wasn't found may last in an orientation that fits less well. Values in r²SCAN, PBEsol and LDA are each relaxed again in that functional, on its own lattice. Gaps are between the last filled and the first empty level on four k-points that include Γ, after a search for lower electronic states, and HSE06's are on the r²SCAN+rVV10 structures. Optical permittivities and Born charges are by perturbation theory, on k-points that our DFT code refines. The ions' harmonic response, the stiffness and the Berry phases are by finite differences on the k-point (¼, ¼, ¼).", "definitions": "Permittivities are relative and at fixed strain, stiffnesses are at fixed field, and piezoelectric constants are the proper ones. All are those of one domain, with no part from moving walls, hopping defects or a change of phase. Axes 1, 2 and 3 are x, y and z, which lie along or near each cell's a, b and c. In the polar phase a is the long axis, and c points along the polarisation as counted from the fluorite structure. The tetragonal phase has a cell like the fluorite's, and its fourfold axis is that of its largest shift, which is usually a. d33f is along the normal of the film, with the plane across it clamped. A mean is a third of the trace. Stiffnesses are the slopes of the stress in the strained state, and C13 is that of σ3. The effective polar frequency is that at which one vibration with all the Born charges' strength would give the ions' part of the permittivity. The shifts are means along axis 3, for a field or a strain along it, and linearity is tested only there. Coordinations are Hoppe's effective ones.", "known_errors": ["Mean errors of r²SCAN+rVV10 against measurements at room temperature, with marks that were set beforehand: monoclinic and polar fluorites' static permittivity, 17% on 4 values (mark 25%); bulk yttria-stabilised zirconia's static permittivity, 21% on 4 values (mark 20%) and 44% on 1 change with doping, which misses; doped tetragonal and cubic films' static permittivity, 41% on 6 values (mark 25%), which misses; yttria-stabilised zirconia's optical permittivity, 9% on 1 value (mark 10%).", "For HfO2 and its alloys alone, the sizes were off by these amounts: static permittivity −31 to +145% (8 values).", "For ZrO2 and its alloys alone, the sizes were off by these amounts: static permittivity −11 to +27% (6 values); optical permittivity +9% (1 value).", "Laboratories differ by up to about half on these permittivities. Stiffnesses, piezoelectric constants, strained films and uncompensated vacancies weren't checked against measurements.", "Against denser k-meshes, in one or two doped cells, the semilocal permittivities, stiffnesses and e33 moved by 0.2% at most, and the shears' e by under 2%, but the one k-point splits tetragonal HfO2's two equal principal values by up to 6%.", "In 16 polar cells VASP, along our DFT code's patterns of shifts, differed on average by 2.9% in the ions' part of ε33, 3.7% in e33 and 0.6% in C33.", "In 3 doped hafnias, the standard deviation between two or three quasi-random arrangements was 0 to 2% in the monoclinic phase's mean static permittivity, 1 to 5% in the polar one's, 18 to 39% in the tetragonal one's and 7 to 43% in e33.", "In 5 doped zirconias, the standard deviation between two or three quasi-random arrangements was 0 to 1% in the monoclinic phase's mean static permittivity, 1 to 10% in the polar one's, 2 to 7% in the tetragonal one's and 3 to 32% in e33."], "doubts": ["Some of these results are doubtful; see the notes after them."], "phases": {"polar orthorhombic (Pca2₁)": {"mean_static_permittivity": {"r²SCAN+rVV10": 23.8, "r²SCAN": 24.7, "PBEsol": 25.3, "LDA": 23.7}, "static_permittivity_normal_to_the_film": {"r²SCAN+rVV10": 22.8, "r²SCAN": 23.5, "PBEsol": 24.2, "LDA": 22.9}, "static_permittivity_11_22_33": {"r²SCAN+rVV10": [20.4, 25.1, 25.9], "r²SCAN": [20.9, 26.2, 26.9], "PBEsol": [21.7, 27.1, 27.0], "LDA": [20.5, 25.3, 25.2]}, "mean_optical_permittivity": {"r²SCAN+rVV10": 4.84, "r²SCAN": 4.82, "PBEsol": 5.27, "LDA": 5.28}, "e33_C_per_m2": {"r²SCAN+rVV10": -1.16, "r²SCAN": -1.08, "PBEsol": -1.11, "LDA": -1.22}, "e31_C_per_m2": {"r²SCAN+rVV10": -1.63, "r²SCAN": -1.99, "PBEsol": -1.59, "LDA": -1.15}, "e32_C_per_m2": {"r²SCAN+rVV10": -1.55, "r²SCAN": -1.58, "PBEsol": -1.49, "LDA": -1.4}, "e15_C_per_m2": {"r²SCAN+rVV10": -0.24, "r²SCAN": -0.31, "PBEsol": -0.25, "LDA": -0.15}, "e24_C_per_m2": {"r²SCAN+rVV10": 0.68, "r²SCAN": 0.67, "PBEsol": 0.73, "LDA": 0.77}, "d33f_pm_per_V": {"r²SCAN+rVV10": -0.88, "r²SCAN": -0.98, "PBEsol": -0.72, "LDA": -0.45}, "C11_C22_C33_GPa": {"r²SCAN+rVV10": [352, 386, 388], "r²SCAN": [327, 383, 387], "PBEsol": [339, 370, 372], "LDA": [378, 390, 389]}, "C23_C13_C12_GPa": {"r²SCAN+rVV10": [125, 102, 135], "r²SCAN": [122, 92, 123], "PBEsol": [122, 102, 131], "LDA": [132, 119, 152]}, "C44_C55_C66_GPa": {"r²SCAN+rVV10": [83, 78, 115], "r²SCAN": [81, 72, 110], "PBEsol": [77, 73, 109], "LDA": [81, 82, 118]}, "gap_eV": {"r²SCAN+rVV10": 3.89, "r²SCAN": 3.97, "PBEsol": 3.51, "LDA": 3.46, "HSE06": 5.04}, "lattice_constants_A": {"r²SCAN+rVV10": [5.26, 5.056, 5.097], "r²SCAN": [5.276, 5.067, 5.111], "PBEsol": [5.252, 5.05, 5.09], "LDA": [5.205, 5.012, 5.048]}, "what_explains_them_in_r²SCAN+rVV10": {"angles_deg": [90.7, 90.7, 90.7], "volume_per_cation_site_A3": 33.89, "density_g_per_cm3": 7.876, "by_element": {"Sc": {"coordination": 6.1, "bond_A": 2.141, "bader_charge_e": 2.12, "mean_born_charge_e": 3.92, "shift_against_O_pm_per_MV_per_cm": 1.12, "shift_against_O_pm_per_percent_of_strain": -1.31}, "Hf": {"coordination": 6.7, "bond_A": 2.135, "bader_charge_e": 2.73, "mean_born_charge_e": 5.21, "shift_against_O_pm_per_MV_per_cm": 0.81, "shift_against_O_pm_per_percent_of_strain": -0.88}, "Zr": {"coordination": 6.6, "bond_A": 2.147, "bader_charge_e": 2.69, "mean_born_charge_e": 5.3, "shift_against_O_pm_per_MV_per_cm": 0.91, "shift_against_O_pm_per_percent_of_strain": -0.92}, "O": {"coordination": 3.4, "bond_A": 2.14, "bader_charge_e": -1.36, "mean_born_charge_e": -2.63}}, "mean_stress_in_the_plane_GPa": 3.5, "anions'_mean_polar_shift_A": 0.263, "vacancies'_and_guest_anions'_sites": [{"what": "anion vacancy", "bonded_sites": ["Hf", "Sc", "Zr"], "nearest_dopant_A": 2.0}], "effective_polar_frequency_per_cm": 297, "ions'_part_of_the_permittivity_33": {"linear": 21.1, "between fields of ±1 MV/cm": 21.1}, "with_the_ions_clamped": {"e33_C_per_m2": 0.6, "C33_GPa": 425}, "ions'_part_of_e33_C_per_m2": {"linear": -1.76, "between strains of ±0.5%": -1.76}}}, "tetragonal (P4₂/nmc)": {"orientation": "It has its fourfold axis at about 55° to the film's normal.", "mean_static_permittivity": {"r²SCAN+rVV10": 40.2, "r²SCAN": 36.4, "PBEsol": 41.7, "LDA": 619.6}, "static_permittivity_normal_to_the_film": {"r²SCAN+rVV10": 30.8, "r²SCAN": 31.7, "PBEsol": 32.8, "LDA": 31.9}, "static_permittivity's_principal_values": {"r²SCAN+rVV10": [19.0, 37.9, 63.6], "r²SCAN": [18.9, 38.8, 51.5], "PBEsol": [20.3, 40.6, 64.3], "LDA": [20.3, 38.1, 1800.5]}, "mean_optical_permittivity": {"r²SCAN+rVV10": 4.86, "r²SCAN": 4.83, "PBEsol": 5.29, "LDA": 5.34}, "gap_eV": {"r²SCAN+rVV10": 4.42, "r²SCAN": 4.46, "PBEsol": 3.97, "LDA": 4.05, "HSE06": 5.57}, "lattice_constants_A": {"r²SCAN+rVV10": [5.085, 5.084, 5.188], "r²SCAN": [5.091, 5.1, 5.214], "PBEsol": [5.076, 5.078, 5.177], "LDA": [5.042, 5.039, 5.113]}, "share_of_Hf_and_Zr_with_eight_bonds_of_those_that_vacancies_allow": {"r²SCAN+rVV10": 0.76, "r²SCAN": 0.65, "PBEsol": 0.76, "LDA": 0.88}, "what_explains_them_in_r²SCAN+rVV10": {"angles_deg": [89.4, 91.6, 92.5], "volume_per_cation_site_A3": 33.48, "density_g_per_cm3": 7.972, "by_element": {"Sc": {"coordination": 6.2, "bond_A": 2.143, "bader_charge_e": 2.13, "mean_born_charge_e": 3.95, "shift_against_O_pm_per_MV_per_cm": 0.62}, "Hf": {"coordination": 6.4, "bond_A": 2.125, "bader_charge_e": 2.73, "mean_born_charge_e": 5.23, "shift_against_O_pm_per_MV_per_cm": 0.59}, "Zr": {"coordination": 6.6, "bond_A": 2.151, "bader_charge_e": 2.69, "mean_born_charge_e": 5.34, "shift_against_O_pm_per_MV_per_cm": 0.52}, "O": {"coordination": 3.3, "bond_A": 2.139, "bader_charge_e": -1.36, "mean_born_charge_e": -2.64}}, "mean_stress_in_the_plane_GPa": 1.3, "anions'_mean_tetragonal_shift_along_a_b_c_A": [0.0, 0.0, 0.28], "vacancies'_and_guest_anions'_sites": [{"what": "anion vacancy", "bonded_sites": ["Hf", "Hf", "Sc", "Zr"], "nearest_dopant_A": 2.0}], "effective_polar_frequency_per_cm": 219, "ions'_part_of_the_permittivity_33": {"linear": 14.4, "between fields of ±1 MV/cm": 14.5}}}, "monoclinic (P2₁/c)": {"orientation": "It has its long axis (when stress-free) at about 55° to the film's normal, its twofold axis at about 55° to the film's normal and the normal within its obtuse angle.", "mean_static_permittivity": {"r²SCAN+rVV10": 19.4, "r²SCAN": 19.7, "PBEsol": 20.2, "LDA": 19.3}, "static_permittivity_normal_to_the_film": {"r²SCAN+rVV10": 20.3, "r²SCAN": 20.6, "PBEsol": 21.0, "LDA": 19.9}, "static_permittivity's_principal_values": {"r²SCAN+rVV10": [17.3, 20.0, 21.0], "r²SCAN": [17.2, 20.6, 21.3], "PBEsol": [17.6, 21.1, 22.0], "LDA": [17.2, 19.9, 20.8]}, "mean_optical_permittivity": {"r²SCAN+rVV10": 4.86, "r²SCAN": 4.82, "PBEsol": 5.27, "LDA": 5.29}, "gap_eV": {"r²SCAN+rVV10": 3.94, "r²SCAN": 4.04, "PBEsol": 3.55, "LDA": 3.47, "HSE06": 5.1}, "lattice_constants_A": {"r²SCAN+rVV10": [5.088, 5.289, 4.936], "r²SCAN": [5.108, 5.299, 4.949], "PBEsol": [5.082, 5.286, 4.925], "LDA": [5.032, 5.248, 4.886]}, "what_explains_them_in_r²SCAN+rVV10": {"angles_deg": [89.8, 94.6, 90.1], "volume_per_cation_site_A3": 33.1, "density_g_per_cm3": 8.063, "by_element": {"Sc": {"coordination": 6.1, "bond_A": 2.121, "bader_charge_e": 2.1, "mean_born_charge_e": 3.9, "shift_against_O_pm_per_MV_per_cm": 0.49}, "Hf": {"coordination": 6.7, "bond_A": 2.117, "bader_charge_e": 2.71, "mean_born_charge_e": 5.17, "shift_against_O_pm_per_MV_per_cm": 0.53}, "Zr": {"coordination": 6.6, "bond_A": 2.13, "bader_charge_e": 2.68, "mean_born_charge_e": 5.26, "shift_against_O_pm_per_MV_per_cm": 0.56}, "O": {"coordination": 3.4, "bond_A": 2.12, "bader_charge_e": -1.35, "mean_born_charge_e": -2.61}}, "mean_stress_in_the_plane_GPa": -5.4, "vacancies'_and_guest_anions'_sites": [{"what": "anion vacancy", "bonded_sites": ["Hf", "Sc", "Zr"], "nearest_dopant_A": 2.0}], "effective_polar_frequency_per_cm": 343, "ions'_part_of_the_permittivity_33": {"linear": 15.2, "between fields of ±1 MV/cm": 15.2}}}}, "changes": {"from": "Hf0.5Zr0.5O2 with Sc on 6.25% of the cation sites and compensating vacancies on 1.56% of the O sites, as a (111) film at 0% biaxial strain", "the polar phase's static permittivity normal to the film": {"r²SCAN+rVV10": 0.4, "r²SCAN": 0.5, "PBEsol": 0.5, "LDA": 0.5, "methods_agree_on_the_sign": "yes"}, "the polar phase's e33, in C/m²": {"r²SCAN+rVV10": 0.08, "r²SCAN": 0.02, "PBEsol": 0.07, "LDA": 0.13, "methods_agree_on_the_sign": "yes"}, "the polar phase's d33 with its plane clamped, in pm/V": {"r²SCAN+rVV10": 0.65, "r²SCAN": 0.66, "PBEsol": 0.7, "LDA": 0.73, "methods_agree_on_the_sign": "yes"}, "the tetragonal phase's static permittivity normal to the film, with its fourfold axis at about 55° to the film's normal": {"r²SCAN+rVV10": -20.7, "r²SCAN": -46.5, "PBEsol": -20.1, "LDA": -9.8, "methods_agree_on_the_sign": "yes"}}, "r²SCAN+rVV10_structure_of_the_polar_phase": {"cell_A": [[10.52, -0.068, -0.055], [-0.066, 10.113, -0.055], [-0.066, -0.068, 10.194]], "fractional_positions": {"Sc": "0.9840 0.9941 0.9972; 0.7775 0.4714 0.7384", "Hf": "0.9832 0.9893 0.5032; 0.0173 0.7605 0.2498; 0.9839 0.4911 0.4976; 0.0170 0.2565 0.7509; 0.7349 0.7563 0.5013; 0.7343 0.2567 0.4989; 0.4968 0.7638 0.7386; 0.5142 0.7587 0.2489; 0.4871 0.4907 0.0020; 0.4866 0.4895 0.5033; 0.5181 0.2609 0.7509; 0.2660 0.9917 0.2482; 0.2324 0.7595 0.0013; 0.2309 0.7587 0.4992; 0.2333 0.2590 0.0023", "Zr": "0.0129 0.7569 0.7532; 0.9823 0.4914 0.9984; 0.0162 0.2560 0.2458; 0.7668 0.9905 0.7499; 0.7691 0.9953 0.2545; 0.7427 0.7669 0.0169; 0.7659 0.4934 0.2528; 0.7370 0.2579 0.0015; 0.4843 0.9912 0.9966; 0.4839 0.9942 0.4977; 0.5143 0.2594 0.2490; 0.2596 0.9953 0.7508; 0.2677 0.4913 0.7519; 0.2665 0.4937 0.2507; 0.2335 0.2579 0.4994", "O": "0.8595 0.8540 0.8763; 0.8818 0.8533 0.6260; 0.8664 0.8551 0.3779; 0.8847 0.8577 0.1307; 0.9145 0.5969 0.8261; 0.8203 0.5890 0.5657; 0.9357 0.5920 0.3210; 0.8163 0.5927 0.0728; 0.8717 0.3471 0.8729; 0.8872 0.3514 0.6220; 0.8635 0.3564 0.3744; 0.8850 0.3609 0.1247; 0.9337 0.0880 0.8139; 0.8146 0.0871 0.5680; 0.9354 0.0919 0.3275; 0.8187 0.0947 0.0772; 0.6141 0.8593 0.8735; 0.6289 0.8919 0.6254; 0.6143 0.8911 0.3761; 0.6345 0.8986 0.1267; 0.5776 0.6517 0.5886; 0.6825 0.6610 0.3230; 0.5733 0.6579 0.0735; 0.6196 0.3981 0.8746; 0.6349 0.3878 0.6234; 0.6150 0.3946 0.3766; 0.6342 0.3936 0.1256; 0.6789 0.1527 0.8251; 0.5673 0.1591 0.5726; 0.6816 0.1599 0.3225; 0.5665 0.1595 0.0699; 0.3589 0.8566 0.8707; 0.3775 0.8601 0.6197; 0.3629 0.8557 0.3712; 0.3867 0.8568 0.1217; 0.4449 0.5943 0.8259; 0.3250 0.5985 0.5779; 0.4357 0.5943 0.3282; 0.3212 0.5938 0.0723; 0.3686 0.3563 0.8755; 0.3868 0.3583 0.6262; 0.3658 0.3592 0.3763; 0.3842 0.3576 0.1249; 0.4354 0.0879 0.8174; 0.3157 0.0921 0.5696; 0.4337 0.0912 0.3202; 0.3191 0.0903 0.0689; 0.1137 0.8914 0.8762; 0.1307 0.8930 0.6246; 0.1151 0.8952 0.3769; 0.1380 0.8898 0.1283; 0.1803 0.6551 0.8242; 0.0704 0.6567 0.5729; 0.1827 0.6594 0.3230; 0.0676 0.6593 0.0722; 0.1173 0.3950 0.8752; 0.1355 0.3949 0.6251; 0.1145 0.3933 0.3742; 0.1360 0.3956 0.1243; 0.1842 0.1627 0.8220; 0.0680 0.1575 0.5729; 0.1849 0.1592 0.3184; 0.0706 0.1609 0.0700"}}, "notes_on_the_results": {"doubts": ["In r²SCAN+rVV10, r²SCAN and PBEsol the tetragonal cell has distorted with the cell's own period, and only 65 to 76% of the Hf and Zr that could have eight bonds keep them. That can halve its permittivity.", "The methods disagree widely on the tetragonal phase's mean static permittivity: from 36.4 to 619.6."]}, "run_times": ["one phase's search with PET-MAD, and its r²SCAN+rVV10 relaxations in our DFT code, 3 runs (95 atoms): 752 to 953 s each on 4 vCPUs (AMD EPYC).", "one phase's search with PET-MAD, and its r²SCAN+rVV10 relaxations in our DFT code, 3 runs (95 atoms): 1,273 to 1,340 s each on 8 vCPUs (AMD EPYC).", "one phase's r²SCAN+rVV10 relaxations in our DFT code as a clamped film, with starts and steps from PET-MAD, 3 runs (95 atoms): 97 to 647 s each on 8 vCPUs (AMD EPYC).", "r²SCAN+rVV10 relaxations and responses to fields and strains, for 3 phases, in our DFT code (95 atoms): 4,376 s on 16 vCPUs (AMD EPYC).", "the phases relaxed again in r²SCAN, in our DFT code, with steps from PET-MAD (95 atoms): 217 s on 8 vCPUs (AMD EPYC).", "r²SCAN relaxations and responses to fields and strains, for 3 phases, in our DFT code (95 atoms): 2,679 s on 16 vCPUs (Intel Xeon).", "the phases relaxed again in PBEsol, in our DFT code, with steps from PET-MAD (95 atoms): 205 s on 8 vCPUs (AMD EPYC).", "PBEsol relaxations and responses to fields and strains, for 3 phases, in our DFT code (95 atoms): 1,460 s on 16 vCPUs (AMD EPYC).", "the phases relaxed again in LDA, in our DFT code, with steps from PET-MAD (95 atoms): 206 s on 8 vCPUs (AMD EPYC).", "LDA relaxations and responses to fields and strains, for 3 phases, in our DFT code (95 atoms): 1,743 s on 16 vCPUs (AMD EPYC).", "HSE06 single points in our DFT code, with a search for lower electronic states (95 atoms): 28 s on one H200."]}